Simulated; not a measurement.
{"formula": "Y3IrPtAl2Sn2", "space_group": "Amm2", "property": "optical response and colour of a metal", "method": {"name": "r²SCAN", "program": "dft", "known_error": "In our tests on 21 metals, its reflectance near 633 nm missed the measured one by 4 percentage points in the median, but by 19 to 28 in copper, TiN and AuAl₂, and in an earlier test by 38 in VN."}, "notes": ["The spectrum is that of independent particles, without local fields or spin–orbit coupling. The free electrons' damping isn't calculated, but taken as 0.1 eV. The transitions between bands are smeared by 0.1 eV, and their lifetimes, which would smooth peaks and dips, are left out.", "A reflectance is a flat surface's at normal incidence, and the colour is that of its mirror reflection in daylight. They and ε are means over polarisations. The film is free-standing and has that mean ε, and the sunlight is AM1.5G. The sphere is far smaller than the wavelength, and a value for a range is a mean over photon energy. The dip is the lowest clear local minimum from 390 to 750 nm, and its place is only rough.", "The lowest plasmon is taken as the first energy at which ε₁ rises through zero with an ε₂ under 2, or under 5 if that zero is sharp. The strongest peak of energy loss can lie far higher. Over 8 eV ε₁ often grazes zero, so the plasmon can be many eV wide, and another zero could have counted. Its energy hasn't been tested against measurement."], "values": {"unscreened_plasma_energy_of_free_electrons_eV": 3.21, "least_unscreened_plasma_energy_over_polarisations_eV": 2.77, "polarisation_of_plasmon_and_onset": "along c", "lowest_plasmon_eV": 14.69, "interband_onset_eV": null, "reflectance_percent": {"450 nm": 43, "550 nm": 48, "633 nm": 47, "650 nm": 47}, "permittivity_at_633_nm": {"ε1": 5.7, "ε2": 18}, "dip_in_reflectance": {"wavelength_nm": 440, "reflectance_percent": 43}, "interband_ε2": {"0.5 eV": 26, "0.75 eV": 25, "1 eV": 26, "1.25 eV": 23, "1.5 eV": 17, "2 eV": 17, "3 eV": 14, "5 eV": 8.9}, "colour_CIELAB": {"L*": 74, "a*": -3, "b*": 3, "C*": 4}, "sunlight_absorbed_by_an_opaque_piece_percent": 50, "daylight_through_a_10_nm_film_percent": 26, "width_of_hyperbolic_range_eV": 0.0, "absorption_of_a_small_sphere_in_water_um2_per_um3": {"400 to 700 nm": 14, "700 to 1350 nm": 5.9}, "mean_interband_ε2_from_800_to_2500_nm": 24}, "structure": {"cell": {"a": 4.399, "b": 12.196, "c": 7.259}, "sites": [["Y", "2a", 0, 0, 0], ["Y", "4d", 0, 0.1875, 0.3911], ["Ir", "2a", 0, 0, 0.6308], ["Pt", "2b", 0.5, 0, 0.3531], ["Al", "4e", 0.5, 0.1076, 0.6848], ["Sn", "4e", 0.5, 0.1683, 0.0897]], "relaxed_in": "r²SCAN", "starting_structure": "a calculated one from the Open Quantum Materials Database"}, "ground_state": {"method": "r²SCAN", "program": "dft", "energy_above_hull_meV_per_atom": 99, "magnetic_order": "none"}, "notes_on_the_results": {"notes": ["The free electrons' plasma energy is 3.21 eV (3.0 along a, 2.8 along b and 3.8 along c). The plasmon is given for light polarised along c, where the crystal conducts best. That polarisation's ε₁ first rises through zero at 0.77 eV, but with an ε₂ of 25 that is too damped to count as a plasmon. The lowest zero that is sharp, or has little loss, is the plasmon at 14.69 eV.", "For light polarised along c, the ε₂ of the transitions between bands is already over 1 at 0.3 eV, the lowest energy that is looked at, so no onset is given. A clear window, in which it stays under 1 just above the plasmon, is looked for only where the plasmon lies under 5 eV.", "At 633 nm, depending on the polarisation, it reflects 46% along a, 45% along b and 50% along c, a contrast of 5 points.", "The absorption of a small sphere of it in water has no strong, clear peak between 0.5 and 5 eV, but rises to 57 μm² per μm³ by 5 eV. The sphere's plasmon needs ε₁ near −3.5 and a small ε₂.", "From 3.70 eV to 4.22 eV, ε₁ is negative for one polarisation and positive for another, and that is the widest of several such stretches. But to count as hyperbolic it has to be larger in size than ε₂ in both, and no such range is 0.05 eV wide. Within that stretch it comes nearest at 3.90 eV, where ε is 1.5 + 12i along a, 0.02 + 14i along b and −2.0 + 15i along c."]}, "run_times": {"this_property": ["r²SCAN single point with independent-particle optics (9 atoms, 300 k-points, 150-point k-mesh for the optics, 133 bands, k·p interpolation between the k-points): 99 s on 4 vCPUs (AMD EPYC)."]}}